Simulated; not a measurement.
{"step": "CH3NH2* → CH3NH* + H*", "face": "NiAl(110)", "about": "Part of a network of reactions for the thermal atomic layer deposition of NiAl on itself. The slab was cut from the crystal at rev-vdW-DF2's lattice (a = 2.881 Å), and is 6.2 Å thick, with its lowest 50% of atoms held and Al and Ni outermost. In rev-vdW-DF2 it had the lowest surface energy of 8 endings of 5 low-index faces that aren't polar, each in its smallest cell, at chemical potentials midway between those of the film's equilibria with its two neighbouring solids. In rev-vdW-DF2's tests of this slab with Cl, CO and an adatom, a finer k-mesh than the energies' moved an energy of adsorption by up to 0.02 eV (1.2%), a wider cell (where the site was the same) by 0.01 eV (1.1%), and more held layers by 0.04 eV (2.9%), where the percentages are of those energies' mean size.", "method": "Plane-wave PAW DFT in our DFT code. rev-vdW-DF2 made the structures and vibrations, from starts that learned potentials proposed, and r²SCAN+rVV10, optB88-vdW and RPBE are single points on those structures. optB88-vdW is close kin to rev-vdW-DF2, so their agreement shows little, and RPBE has no dispersion, so it binds large fragments too weakly. A star marks what is adsorbed. Each fragment is alone in its cell on a clean face, where a film that grows is crowded and rough. Energies are electronic, with no zero-point energy unless they say so. The slab is Al32Ni32, with its lowest 32 atoms held, in a cell of 0.94 nm² by 22.5 Å, with a dipole correction. Its k-mesh is 2×2 shifted for structures and 3×3 for energies, which are extrapolated from a Gaussian smearing of 0.2 eV. Each energy had a search for lower electronic states. rev-vdW-DF2's also tested for a magnet, and the other methods have spin only where it found one. Wavenumbers are with the slab held still, so by the reduced mass the stretch of a bond to one of its atoms is too low, by up to about half where that atom is much the lighter. Reactants and products are each at their lowest found, and apart, from runs that aren't among those timed here. Free molecules and solids were relaxed in rev-vdW-DF2 too, in cells and meshes of their own, and each method has one cutoff for them and the slab. Atoms count as bonded within 1.22 times the sum of their covalent radii plus 0.1 Å, and hollows of different stacking aren't told apart.", "search": "The learned potential PET-MAD began 18 scans and 40 guesses with the bonds half made, and refined the lowest, which it also tried at 24 other places. Another learned potential climbed from 32 copies of the lowest tops. DFT tried 4 of the lowest paths, and a lower one may exist. Moves between sites and conformers are taken to be faster than the step. One calculator jumped between all these structures, which is the likely cause of any warning on its trajectory's energy.", "known_errors": ["Against 15 barriers of small molecules on Ru, Rh, Ir and NiAl, derived from measurements (three are those of functionals that match molecular beams, one of them RPBE), the mean absolute error was 0.41 eV (46% of the mean size) in rev-vdW-DF2, 0.50 (55%) in r²SCAN+rVV10, 0.35 (39%) in optB88-vdW and 0.16 (18%) in RPBE. On average rev-vdW-DF2 put the 7 from the gas 0.56 eV (77%) too low, the 5 splittings on the surface 0.29 eV (31%) too low and the 3 recombinations 0.28 eV (22%) too high. In rev-vdW-DF2, 29 differences between them of over 0.2 eV (0.87 on average) were 58% off, and 86% had the right sign. So rev-vdW-DF2 missed our pass mark (0.2 eV and 25%, with differences under 50% off and 85% right in sign). RPBE met it. Trends between faces are barely tested. No measured case had a halogen, a precursor or a large ligand, or was on Mo or a silicide.", "A random 162 steps were searched again on PET-MAD alone, about three times as hard and from another seed. In rev-vdW-DF2 its top was over 0.1 eV lower (about 14% of a typical barrier) in 24, and that much higher in 11. Only 10 of the lower ones were converged saddles that lead to the products, and those were at most 0.5 eV lower.", "As a test of the program alone, VASP made r²SCAN+rVV10 single points on the same structures for 1099 steps of smaller fragments without spin. Its barriers differed from our DFT code's by a mean 0.004 eV (0.6% of their mean size), and by at most 0.03."], "outcome": "The top is a saddle that was converged on DFT's forces, with a negative curvature along its mode. DFT relaxations from its two sides gave the structures before and after it. Those could stop at 0.05 eV/Å, so either may be a shelf and no true minimum.", "top_above_the_reactants_eV": {"rev-vdW-DF2": 1.11, "r²SCAN+rVV10": 1.17, "optB88-vdW": 1.11, "RPBE": 1.22, "range": "0.11 eV, 10% of their mean size (0.06 eV without RPBE)"}, "top_above_the_free_molecule_eV": {"rev-vdW-DF2": 0.03, "r²SCAN+rVV10": -0.02, "optB88-vdW": 0.01, "RPBE": 0.7, "range": "0.72 eV, 379% of their mean size (0.05 eV without RPBE)", "signs": "too near zero to tell"}, "reaction_energy_eV": {"rev-vdW-DF2": 0.23, "r²SCAN+rVV10": 0.12, "optB88-vdW": 0.25, "RPBE": 0.46, "range": "0.34 eV, 128% of their mean size (0.13 eV without RPBE)", "signs": "agree"}, "rates": {"about": "By transition-state theory, at kT/h over the highest in free energy of the top and the two sides, with no tunnelling, diffusion or count of equivalent paths. Where two fragments meet, a constant is per site, and is to be multiplied by both coverages. The adsorbate's atoms vibrate harmonically on a rigid slab, with imaginary modes and those under 50 cm⁻¹ raised to that, which understates the entropy of what is loosely bound.", "°C": [200, 300, 400], "forward": {"rev-vdW-DF2_zero_point_change_to_the_top_eV": -0.25, "rev-vdW-DF2_prefactor_over_the_top_at_300_°C_per_s": "6.1e+12", "log10_rate_constant_per_s": {"rev-vdW-DF2": [3.5, 5.2, 6.4], "r²SCAN+rVV10": [2.8, 4.6, 5.9], "optB88-vdW": [3.5, 5.2, 6.4], "RPBE": [2.3, 4.2, 5.6], "range": [1.2, 1.0, 0.8], "range_without_RPBE": [0.7, 0.6, 0.5]}}, "backward": {"rev-vdW-DF2_zero_point_change_to_the_top_eV": -0.07, "rev-vdW-DF2_prefactor_over_the_top_at_300_°C_per_s": "3.8e+13", "log10_rate_constant_per_s": {"rev-vdW-DF2": [4.8, 6.4, 7.5], "r²SCAN+rVV10": [3.0, 4.9, 6.2], "optB88-vdW": [5.1, 6.6, 7.7], "RPBE": [6.1, 7.5, 8.5], "range": [3.1, 2.6, 2.3], "range_without_RPBE": [2.1, 1.7, 1.5]}}, "from_the_gas": {"about": "Of an ideal gas that is trapped at every collision, and then either leaves or takes this step, on 15 sites a nm².", "collisions_per_site_and_s_at_10_Pa": [14000.0, 13000.0, 12000.0], "log10_chance_per_collision": {"rev-vdW-DF2": [-2.5, -2.5, -2.6], "r²SCAN+rVV10": [-2.0, -2.1, -2.2], "optB88-vdW": [-2.2, -2.3, -2.4], "RPBE": [-9.5, -8.4, -7.6], "range": [7.5, 6.3, 5.4], "range_without_RPBE": [0.5, 0.4, 0.4]}}}, "in_rev-vdW-DF2": {"apart": {"CH3NH2*": "N to 1 Al", "CH3NH*": "N to 1 Al and 1 Ni", "H*": "H to 1 Al and 2 Ni"}, "along_the_path": {"before": {"eV_against_the_top_on_the_structures_mesh": -1.11, "parting_N5–H6_Å": 1.03, "bonded": "N to 1 Al"}, "top": {"eV_against_the_top_on_the_structures_mesh": 0.0, "parting_N5–H6_Å": 1.69, "bonded": "N to 1 Al; H to 1 Ni"}, "after": {"eV_against_the_top_on_the_structures_mesh": -0.72, "parting_N5–H6_Å": 2.89, "bonded": "N to 2 Al; H to 1 Al and 1 Ni"}}, "at_the_top": {"bonds_to_the_slab_Å": {"N5–Al(s)": [1.9], "H6–Ni(s)": [1.6]}, "own_bonds_Å": {"C1–H2": 1.1, "C1–H3": 1.1, "C1–H4": 1.1, "C1–N5": 1.46, "N5–H7": 1.02}, "bader_charge_e": -0.63, "bader_charges_e": {"C1": 0.33, "H2": 0.01, "H3": 0.01, "H4": 0.01, "N5": -1.25, "H6": -0.09, "H7": 0.35}, "work_function_eV": {"clean": 4.89, "with_it": 4.36}, "d_band_centre_of_the_bonded_atoms_when_clean_eV": -1.53, "largest_move_of_a_slab_atom_Å": 0.19, "wavenumbers_cm-1": "533i 67 104 121 185 237 455 540 724 1020 1034 1074 1129 1305 1390 1425 1442 2894 2950 2981 3392", "structure_Å": "C1 0.00 0.00 3.06; H2 -0.28 0.97 2.61; H3 -0.91 -0.41 3.54; H4 0.75 0.18 3.85; N5 0.51 -0.88 2.02; H6 1.90 -0.40 1.18; H7 0.91 -1.75 2.40; Al(s) 0.03 -0.93 0.18; Ni(s) 2.64 -0.85 -0.17"}}, "notes": ["No barrier was sought between the gas and its adsorbed state."], "run_times": ["a search for a fragment's poses with the learned potential PET-MAD (71 atoms): 116 s on 16 vCPUs (AMD EPYC).", "a search for a step's saddles with the learned potential PET-MAD (71 atoms): 442 s on 16 vCPUs (AMD EPYC).", "rev-vdW-DF2 search for a saddle and its ends in our DFT code, with the learned potential PET-MAD choosing the steps, 2 runs (71 atoms): 363 to 591 s each on 16 vCPUs (AMD EPYC).", "rev-vdW-DF2 relaxation of a slab in our DFT code (64 atoms): 23 s on 16 vCPUs (AMD EPYC).", "rev-vdW-DF2 single point on a slab in our DFT code, with a search for lower electronic states, 3 runs (64 to 71 atoms): 11 to 204 s each on 16 vCPUs (AMD EPYC).", "r²SCAN+rVV10 single point on a slab in our DFT code, with a search for lower electronic states, 2 runs (64 to 71 atoms): 71 to 124 s each on 16 vCPUs (AMD EPYC).", "optB88-vdW single point on a slab in our DFT code, with a search for lower electronic states, 2 runs (64 to 71 atoms): 18 to 42 s each on 16 vCPUs (AMD EPYC).", "RPBE single point on a slab in our DFT code, with a search for lower electronic states, 2 runs (64 to 71 atoms): 17 to 37 s each on 16 vCPUs (AMD EPYC).", "searches for saddles and their ends with a learned potential, and not DFT (71 atoms): 7 s on one shared H100.", "rev-vdW-DF2 force constants of an adsorbate by finite differences in our DFT code, 2 runs (71 atoms): 217 to 249 s each on 16 vCPUs (AMD EPYC)."]}